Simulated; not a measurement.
{"formula": "Tb3Mn3Ga2Si", "space_group": "P-62m", "property": "orbital make-up of the electronic states", "method": {"name": "r²SCAN, with Löwdin's projections of the states", "program": "our DFT code", "known_error": "In our tests on 61 crystals, our DFT code and VASP agreed within 0.05 eV on a centre and 1 point on a share nine times in ten, but another choice of orbitals often changes a share by 10 to 60% of itself, and typically moves a centre by 0.1 eV, or by 0.3 for an early metal's d and 0.7 for a metal's p."}, "notes": ["Our DFT code projects the states on free atoms' orbitals, made orthogonal by Löwdin's method, and our own script averages over energy, so counts and shares are approximate.", "A shell's centre is the mean energy of the middle 80% of its filled states, over all its element's atoms, and its marks are the means around their 10% and 90% points. Its count includes its share of the bonds, so a formally empty shell has one too.", "Energies are from the Fermi level, and states are counted down to −12 eV, or −17 for Tb 5d, Ga 4s, Ga 4p and Si 3p. A shell may have gaps between its marks, so its centre is a mean and needn't be a level. Weight in a distant band can pull a mark far out, and the centre too.", "Densities of states are of both spins, and are converged to about 5%, except beside narrow peaks and in dips. Those at the Fermi level are averaged over about 0.1 eV, so beside a steep edge they take in its tail.", "The rest of the states lies in shells that aren't named, such as most elements' outer s, or in no orbital, as between the atoms. Most metals' empty p shells aren't projected on, so their neighbours' counts and shares take in part of that weight.", "The d shell of Tb is wide enough to take in part of the neighbours' states, so its weight in the filled states and at the Fermi level can be too high.", "The remaining notes are on the crystal's structure and ground state.", "Tb is calculated as trivalent, with its 4f electrons held in the core, so their moment and levels are left out. Its PAW file is pslibrary's, regenerated with an added f projector that was set by agreement with VASP.", "r²SCAN can give a metal moments that are too large, or that the real one lacks, and can choose the wrong order.", "r²SCAN's large moments on Mn made several metals' volumes over 5% too large in our tests."], "caution": "The crystal's structure or ground state is in some doubt; see the notes after the results.", "structure": {"cell": {"a": 7.107, "c": 4.157}, "sites": [["Tb", "3f", 0.4163, 0, 0], ["Mn", "3g", 0.7701, 0, 0.5], ["Ga", "2d", "1/3", "2/3", 0.5], ["Si", "1a", 0, 0, 0]], "relaxed_in": "r²SCAN", "starting_structure": "a calculated one from the Materials Project"}, "values": {"filled_shells": {"Tb 5d": {"electrons_per_atom": 2.2, "centre_eV": -2.05, "lower_mark_eV": -5.9, "upper_mark_eV": -0.4}, "Mn 3d": {"electrons_per_atom": 5.5, "centre_eV": -3.3, "lower_mark_eV": -4.3, "upper_mark_eV": -1.3}, "Ga 4s": {"electrons_per_atom": 1.2, "centre_eV": -6.35, "lower_mark_eV": -7.2, "upper_mark_eV": -3.5}, "Ga 4p": {"electrons_per_atom": 2.7, "centre_eV": -1.68, "lower_mark_eV": -4.0, "upper_mark_eV": -0.5}, "Si 3p": {"electrons_per_atom": 3.5, "centre_eV": -3.01, "lower_mark_eV": -5.0, "upper_mark_eV": -1.0}}, "states_at_the_fermi_level_per_eV_per_atom": 0.46, "mean_states_per_eV_per_atom_in_ranges_from_the_fermi_level": {"−1.5 to 0 eV": 0.7, "−0.3 to 0 eV": 0.46, "0 to 0.3 eV": 0.4, "0 to 1.5 eV": 0.79}, "shares_at_the_fermi_level_percent": {"Tb 5d": 40, "Mn 3d": 36, "Ga 4p": 11, "Si 3p": 3, "the rest": 10}, "states_at_the_fermi_level_per_eV_per_atom_of_its_element": {"Tb 5d": 0.55, "Mn 3d": 0.5, "Ga 4s": 0.006, "Ga 4p": 0.23, "Si 3p": 0.13}}, "ground_state": {"method": "r²SCAN", "program": "our DFT code", "energy_above_hull_meV_per_atom": 30, "magnetic_order_without_4f_moments": "antiferromagnetic"}, "notes_on_the_results": {"notes": ["Within 1.5 eV of the Fermi level the density of states, per eV and atom and averaged over about 0.1 eV, is highest (0.99) at +0.80 eV. Within 1.5 eV of the Fermi level it is lowest (0.37) at +0.15 eV.", "The remaining notes are on the crystal's structure and ground state.", "The crystal lies 30 meV per atom above another structure of this formula, one from the Materials Project in space group P-6.", "A non-collinear magnetic order, of which none was calculated, is likely to be lower.", "In its magnetic order, a distortion strains the crystal by up to 0.7% and shifts atoms by up to 0.03 Å, which is averaged out in the structure that is given."]}, "run_times": {"this_property": ["Our DFT code, r²SCAN single point with density of states (18 atoms, 135 k-points, 864-point k-mesh for the density of states, spin-polarised): 3.2 min on 16 vCPUs (AMD EPYC)."]}}